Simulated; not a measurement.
{"formula": "HfAs2", "space_group": "Pnma", "property": "orbital make-up of the electronic states", "method": {"name": "r²SCAN, with Löwdin's projections of the states", "program": "our DFT code", "known_error": "In our tests on 61 crystals, our DFT code and VASP agreed within 0.05 eV on a centre and 1 point on a share nine times in ten, but another choice of orbitals often changes a share by 10 to 60% of itself, and typically moves a centre by 0.1 eV, or by 0.3 for an early metal's d and 0.7 for a metal's p."}, "notes": ["Our DFT code projects the states on free atoms' orbitals, made orthogonal by Löwdin's method, and our own script averages over energy, so counts and shares are approximate.", "A shell's centre is the mean energy of the middle 80% of its filled states, over all its element's atoms, and its marks are the means around their 10% and 90% points. Its count includes its share of the bonds, so a formally empty shell has one too.", "Energies are from the Fermi level, and states are counted down to −17 eV. A shell may have gaps between its marks, so its centre is a mean and needn't be a level. Weight in a distant band can pull a mark far out, and the centre too.", "Densities of states are of both spins, and are converged to about 5%, except beside narrow peaks and in dips. Those at the Fermi level are averaged over about 0.1 eV, so beside a steep edge they take in its tail.", "The rest of the states lies in shells that aren't named, such as most elements' outer s, or in no orbital, as between the atoms. Most metals' empty p shells aren't projected on, so their neighbours' counts and shares take in part of that weight.", "These states are calculated without spin–orbit coupling, which would split Hf 5d."], "caution": "The crystal's structure or ground state is in some doubt; see the notes after the results.", "values": {"filled_shells": {"Hf 5d": {"electrons_per_atom": 3.0, "centre_eV": -3.71, "lower_mark_eV": null, "upper_mark_eV": -1.3}, "As 4s": {"electrons_per_atom": 1.6, "centre_eV": -11.52, "lower_mark_eV": -14.2, "upper_mark_eV": -6.4}, "As 4p": {"electrons_per_atom": 3.5, "centre_eV": -3.94, "lower_mark_eV": -7.8, "upper_mark_eV": -1.5}}, "states_at_the_fermi_level_per_eV_per_atom": 0.09, "mean_states_per_eV_per_atom_in_ranges_from_the_fermi_level": {"−1.5 to 0 eV": 0.25, "−0.3 to 0 eV": 0.078, "0 to 0.3 eV": 0.13, "0 to 1.5 eV": 0.41}, "shares_at_the_fermi_level_percent": {"Hf 5d": 45, "As 4p": 41, "As 4s": 8, "the rest": 6}, "states_at_the_fermi_level_per_eV_per_atom_of_its_element": {"Hf 5d": 0.12, "As 4s": 0.01, "As 4p": 0.056}}, "structure": {"cell": {"a": 6.801, "b": 3.697, "c": 8.975}, "sites": [["Hf", "4c", 0.2262, 0.25, 0.1618], ["As", "4c", 0.0816, 0.25, 0.8522], ["As", "4c", 0.1183, 0.25, 0.4579]], "relaxed_in": "r²SCAN", "starting_structure": "a calculated one from the Materials Project"}, "ground_state": {"method": "r²SCAN", "program": "our DFT code", "energy_above_hull_meV_per_atom": 0, "magnetic_order": "none"}, "notes_on_the_results": {"notes": ["Part of Hf 5d lies far down, among the s bands, which pull its lower mark down to −10.2 eV, so that isn't given as a value.", "Within 1.5 eV of the Fermi level the density of states, per eV and atom and averaged over about 0.1 eV, is highest (0.81) at the upper end of that range. Within 1.5 eV of the Fermi level it is lowest (0.074) at −0.05 eV.", "The remaining notes are on the crystal's structure and ground state.", "Learned potentials relaxed some other structures of this formula and put them higher, and DFT didn't calculate them, so one may still be lower."]}, "run_times": {"this_property": ["Our DFT code, r²SCAN single point with density of states (12 atoms, 200 k-points, 1,440-point k-mesh for the density of states): 46 s on 16 vCPUs (AMD EPYC)."]}}